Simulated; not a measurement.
{"material": "amorphous SiO₂/largely crystalline HfO₂ with an oxide layer of 50% Lu and 50% Nb", "family": "dipole layers between amorphous silica and largely crystalline hafnia", "design": {"dopant": "Nb", "codopant": "Lu", "share": 50}, "added_cations_1e14_per_cm2": {"Lu": 3.63, "Nb": 3.63}, "method": "Learned potentials made this structure. NEP89 quenched the two films, and PET-MAD relaxed them, and then, with every mass set to 25 u, melted the middle of the stack at 5000 K, held it at 3200 K for 4.5 ps, cooled it to 1400 K in 9 ps and then to 100 K, and relaxed it. r²SCAN at 500 eV (PAW, Γ point, dipole correction) then relaxed it for up to 12 steps, towards 0.12 eV/Å. Atoms tagged 0 stayed where the potentials put them, and those tagged 2 moved as one body. The undoped stacks' and crystalline oxides' values were calculated beforehand in the DFT code, with the same PAW files. A threshold shift is the vacuum step of a blank, which is the same stack with a layer of HfO₂, less this stack's.", "check_against_measurements": "This method missed its check: for six elements, differences between mean shifts were 0.32 V off, where 0.25 was allowed and predicting no change gives 0.44. That supports a large change's direction, and not its size. The other quantities are unchecked. No measured shift was compared for Lu. No measured shift was compared for Nb.", "limits": "There is no silicon channel, gate metal or fixed charge, and the layer was put at the interface by hand. The potentials have no explicit long-range electrostatics. PET-MAD's energies favour large dipoles more than r²SCAN's do, so it probably exaggerates differences between layers. The slab's free faces can set its gap. The melt's height is fixed by an assumed volume for each oxide, which the added thickness mostly repeats.", "note": "This is one small glass. Its step scatters from glass to glass by 0.6 to 1.2 V, depending on the layer, so only the mean of many is a prediction. A state's shares are as the DFT code divides it among the atoms, and another division would give other shares.", "zero_of_the_shifts": "The blank only adds HfO₂ to HfO₂, which should shift nothing, yet its vacuum step lies 0.26 ± 0.05 V from that of the stack with no layer, for an unknown cause. So the zero of these shifts is unsure by about that much, and those from the blank were mostly more negative than the measured ones.", "threshold_shift_of_all_cells_V": {"mean": 0.104, "standard_error": 0.074, "cells": 128, "mean_from_the_stack_with_no_layer": 0.369}, "r2SCAN": {"vacuum_step_hafnia_less_silica_eV": -2.018, "slab_gap_eV": 3.321, "highest_filled_state_shares": {"O": 0.9, "Si": 0.0, "Hf": 0.02, "Lu": 0.07, "Nb": 0.01}, "lowest_empty_state_shares": {"O": 0.31, "Si": 0.0, "Hf": 0.07, "Lu": 0.0, "Nb": 0.61}, "threshold_shift_V": 0.847, "largest_force_left_eV_per_angstrom": 0.481, "dopants": {"Lu": {"effective_coordination_number": 4.31, "oxygen_bond_angstrom": 2.129, "share_of_its_oxygens_on_Si": 0.29, "share_of_its_oxygens_on_Hf": 0.43}, "Nb": {"effective_coordination_number": 4.54, "oxygen_bond_angstrom": 1.914, "share_of_its_oxygens_on_Si": 0.11, "share_of_its_oxygens_on_Hf": 0.67}}, "Si_O_Si_bridges": 44, "oxygens_on_one_Si": 8, "O_O_bonds": 0}, "structure_from_the_learned_potentials": {"cell_angstrom": [10.5, 10.5, 29.0], "elements": "O O O O O Si Si O O O O O O O Si O O Si O O O Si Si Si Si O O Si O O O Si O Si O O O O O O O Si O O O Si O Si O O Si Si O O Si O Si O O Si Si O O O Si O Si O O Si O Si Hf Hf Hf Hf Hf O O O O Hf O O Hf O Hf Hf Hf O O O O Hf O Hf O O O O O O O O O O O O O O O Hf Hf O Hf O Hf O O O Hf O Hf O O O O Hf O Hf O Hf Hf Hf O O O O O O O O O Hf Lu O O Lu O O O O O Nb Nb O O O O Nb O O O O Lu Lu O Nb", "tags": "111011110011111000011110100010110000011011011000010000010010110001100001212121212122212122111222111222212211211212212212111122111111212212212211111111111111111111111111", "positions_angstrom": [[4.552, 8.328, 11.955], [2.55, 9.186, 10.551], [2.404, 4.818, 9.795], [6.349, 4.383, 5.568], [6.992, 8.96, 9.093], [4.443, 6.79, 12.412], [2.318, 4.842, 11.426], [1.636, 1.072, 14.137], [3.03, 7.819, 5.92], [0.044, 4.913, 8.298], [10.317, 0.369, 9.769], [7.796, 2.716, 12.024], [8.008, 10.131, 11.291], [7.741, 4.926, 10.631], [3.343, 9.41, 11.959], [4.617, 9.996, 6.088], [5.6, 1.878, 5.574], [1.66, 4.864, 8.354], [2.139, 3.711, 7.322], [3.044, 3.583, 12.141], [7.637, 7.492, 11.228], [7.703, 3.34, 10.514], [2.519, 9.488, 8.984], [7.954, 4.515, 5.832], [6.802, 6.226, 10.672], [3.749, 8.804, 8.269], [10.024, 2.492, 7.254], [2.183, 3.877, 5.701], [6.432, 2.758, 9.797], [4.959, 3.397, 7.647], [9.85, 10.125, 14.067], [9.134, 3.238, 12.902], [3.728, 3.622, 5.271], [8.817, 10.15, 5.968], [9.662, 0.844, 5.236], [1.021, 2.878, 5.106], [1.15, 9.013, 8.267], [1.116, 2.625, 9.475], [6.348, 6.481, 9.132], [2.187, 6.271, 7.759], [0.816, 4.985, 11.909], [2.511, 1.767, 9.711], [5.723, 0.973, 8.047], [9.461, 8.482, 9.712], [2.61, 0.572, 8.65], [6.803, 7.678, 8.119], [1.872, 5.429, 5.293], [10.202, 9.527, 8.75], [5.679, 7.827, 6.95], [4.025, 0.343, 12.178], [5.149, 3.364, 6.02], [10.038, 2.383, 5.626], [9.385, 9.998, 7.469], [8.171, 4.303, 7.447], [5.798, 0.552, 6.464], [3.98, 2.359, 9.779], [9.48, 3.697, 8.196], [8.848, 3.365, 5.086], [10.172, 2.296, 11.931], [4.233, 8.568, 6.755], [8.004, 8.85, 10.39], [9.04, 2.992, 9.616], [7.244, 10.468, 6.085], [8.555, 5.945, 5.315], [9.135, 7.288, 6.035], [1.859, 1.238, 11.156], [5.27, 2.332, 8.802], [8.223, 7.359, 7.394], [0.26, 7.228, 6.212], [1.817, 6.752, 6.248], [8.934, 8.699, 5.233], [0.307, 1.679, 10.582], [0.851, 1.222, 23.478], [5.163, 4.55, 19.795], [3.445, 2.973, 22.393], [10.206, 8.346, 19.732], [8.693, 6.472, 22.37], [3.557, 6.558, 20.349], [2.329, 4.721, 22.098], [3.893, 8.407, 18.134], [7.574, 4.723, 22.085], [2.308, 3.075, 18.402], [4.816, 2.977, 23.866], [7.258, 9.967, 23.903], [6.11, 1.221, 23.489], [8.821, 2.964, 20.272], [3.446, 6.474, 22.39], [3.136, 1.847, 13.106], [8.691, 9.972, 22.369], [2.002, 2.97, 23.914], [4.531, 6.804, 14.04], [1.432, 9.605, 16.451], [9.415, 8.859, 17.94], [6.11, 4.722, 23.486], [10.06, 2.972, 23.845], [0.855, 4.72, 23.48], [9.379, 3.732, 17.802], [3.648, 2.973, 20.293], [1.366, 7.809, 18.641], [4.855, 1.229, 21.908], [4.856, 8.223, 21.906], [7.259, 6.472, 23.901], [2.001, 6.473, 23.907], [6.596, 0.262, 14.061], [7.575, 8.222, 22.082], [10.102, 1.226, 21.888], [5.982, 7.148, 16.384], [3.31, 1.148, 18.288], [10.103, 8.226, 21.89], [6.975, 4.535, 16.707], [2.802, 6.785, 16.418], [6.112, 8.22, 23.485], [5.521, 0.675, 15.524], [7.258, 2.974, 23.903], [0.854, 8.223, 23.478], [5.276, 6.368, 18.779], [3.444, 9.976, 22.389], [4.814, 9.976, 23.861], [3.018, 6.213, 11.982], [2.0, 9.973, 23.91], [2.359, 9.792, 18.224], [9.474, 6.482, 20.118], [4.696, 1.168, 19.809], [6.011, 2.698, 19.458], [10.061, 6.474, 23.844], [4.815, 6.474, 23.866], [0.867, 10.272, 19.463], [5.169, 8.292, 19.727], [1.294, 5.095, 18.624], [2.955, 6.362, 18.452], [1.426, 2.626, 16.782], [10.01, 4.556, 19.575], [8.692, 2.973, 22.37], [9.946, 1.248, 19.798], [2.327, 1.225, 22.095], [10.103, 4.721, 21.892], [8.891, 6.464, 17.241], [2.33, 8.226, 22.097], [4.853, 4.727, 21.907], [3.656, 9.878, 20.253], [10.059, 9.978, 23.843], [7.574, 1.222, 22.092], [8.914, 9.927, 20.287], [7.447, 2.977, 18.025], [0.079, 6.099, 13.455], [7.078, 8.014, 18.975], [6.078, 10.232, 19.406], [10.278, 3.429, 15.892], [6.887, 9.785, 16.682], [4.305, 1.954, 14.633], [8.536, 1.116, 18.319], [3.8, 4.466, 18.234], [4.248, 9.468, 15.56], [7.729, 9.739, 18.227], [7.141, 6.113, 17.626], [0.402, 5.314, 15.371], [9.022, 4.774, 13.214], [0.416, 7.866, 14.618], [9.173, 2.397, 14.275], [1.055, 9.795, 14.516], [7.2, 4.886, 19.205], [5.597, 5.92, 11.7], [6.373, 1.907, 16.809], [2.262, 9.091, 13.143], [0.352, 7.153, 16.555], [8.274, 0.569, 13.084], [0.801, 2.778, 19.701], [4.359, 7.646, 15.709]]}, "structure_after_r2SCAN": {"cell_angstrom": [10.5, 10.5, 29.0], "elements": "O O O O O Si Si O O O O O O O Si O O Si O O O Si Si Si Si O O Si O O O Si O Si O O O O O O O Si O O O Si O Si O O Si Si O O Si O Si O O Si Si O O O Si O Si O O Si O Si Hf Hf Hf Hf Hf O O O O Hf O O Hf O Hf Hf Hf O O O O Hf O Hf O O O O O O O O O O O O O O O Hf Hf O Hf O Hf O O O Hf O Hf O O O O Hf O Hf O Hf Hf Hf O O O O O O O O O Hf Lu O O Lu O O O O O Nb Nb O O O O Nb O O O O Lu Lu O Nb", "tags": "111011110011111000011110100010110000011011011000010000010010110001100001212121212122212122111222111222212211211212212212111122111111212212212211111111111111111111111111", "positions_angstrom": [[4.45, 8.185, 11.863], [2.501, 9.181, 10.536], [2.494, 4.76, 9.75], [6.349, 4.383, 5.568], [6.971, 8.952, 9.106], [4.352, 6.653, 12.317], [2.325, 4.642, 11.368], [1.596, 0.801, 14.032], [3.03, 7.819, 5.92], [0.044, 4.913, 8.298], [10.302, 0.349, 9.77], [7.762, 2.685, 11.997], [7.964, 10.057, 11.371], [7.745, 4.92, 10.642], [3.254, 9.28, 11.972], [4.617, 9.996, 6.088], [5.6, 1.878, 5.574], [1.66, 4.864, 8.354], [2.139, 3.711, 7.322], [3.08, 3.445, 12.164], [7.556, 7.454, 11.212], [7.708, 3.336, 10.498], [2.516, 9.486, 8.973], [7.954, 4.515, 5.832], [6.757, 6.181, 10.622], [3.749, 8.804, 8.269], [10.024, 2.492, 7.254], [2.183, 3.877, 5.701], [6.44, 2.774, 9.768], [4.959, 3.397, 7.647], [9.75, 10.029, 14.223], [9.114, 3.124, 12.87], [3.728, 3.622, 5.271], [8.817, 10.15, 5.968], [9.662, 0.844, 5.236], [1.021, 2.878, 5.106], [1.15, 9.013, 8.267], [1.128, 2.597, 9.513], [6.345, 6.447, 9.08], [2.187, 6.271, 7.759], [0.78, 4.67, 11.703], [2.529, 1.741, 9.724], [5.723, 0.973, 8.047], [9.438, 8.484, 9.717], [2.611, 0.567, 8.642], [6.803, 7.678, 8.119], [1.872, 5.429, 5.293], [10.202, 9.527, 8.75], [5.679, 7.827, 6.95], [3.97, 0.18, 12.323], [5.149, 3.364, 6.02], [10.038, 2.383, 5.626], [9.385, 9.998, 7.469], [8.171, 4.303, 7.447], [5.798, 0.552, 6.464], [4.003, 2.314, 9.799], [9.48, 3.697, 8.196], [8.848, 3.365, 5.086], [10.132, 2.142, 11.956], [4.233, 8.568, 6.755], [7.976, 8.819, 10.407], [9.05, 3.0, 9.618], [7.244, 10.468, 6.085], [8.555, 5.945, 5.315], [9.135, 7.288, 6.035], [1.879, 1.187, 11.162], [5.272, 2.33, 8.796], [8.223, 7.359, 7.394], [0.26, 7.228, 6.212], [1.817, 6.752, 6.248], [8.934, 8.699, 5.233], [0.32, 1.622, 10.601], [0.825, 0.543, 23.28], [5.044, 3.952, 19.639], [3.42, 2.293, 22.195], [10.195, 7.685, 19.556], [8.668, 5.793, 22.172], [3.546, 5.841, 20.133], [2.303, 4.042, 21.9], [3.928, 7.809, 17.93], [7.548, 4.044, 21.887], [2.269, 2.437, 18.093], [4.79, 2.297, 23.669], [7.233, 9.288, 23.705], [6.085, 0.542, 23.291], [8.819, 2.29, 20.091], [3.421, 5.795, 22.192], [3.131, 1.712, 13.209], [8.666, 9.293, 22.171], [1.977, 2.291, 23.716], [4.559, 6.644, 13.925], [1.369, 9.168, 16.38], [9.365, 8.193, 17.768], [6.085, 4.043, 23.289], [10.035, 2.293, 23.647], [0.829, 4.041, 23.282], [9.281, 3.24, 17.81], [3.609, 2.311, 20.049], [1.347, 7.17, 18.418], [4.83, 0.549, 21.71], [4.83, 7.543, 21.708], [7.234, 5.793, 23.703], [1.976, 5.794, 23.709], [6.591, 0.32, 14.393], [7.549, 7.542, 21.884], [10.077, 0.546, 21.69], [6.0, 6.498, 16.202], [3.219, 0.528, 18.024], [10.078, 7.547, 21.692], [6.91, 3.672, 16.685], [2.88, 6.293, 16.2], [6.086, 7.541, 23.287], [5.279, 0.342, 15.723], [7.233, 2.294, 23.705], [0.829, 7.544, 23.28], [5.202, 5.732, 18.525], [3.418, 9.296, 22.192], [4.789, 9.296, 23.664], [2.881, 6.049, 12.042], [1.974, 9.294, 23.713], [2.371, 9.171, 18.147], [9.48, 5.813, 19.904], [4.796, 0.616, 19.459], [6.096, 2.168, 19.79], [10.036, 5.794, 23.646], [4.789, 5.795, 23.668], [0.845, 9.564, 19.377], [5.154, 7.623, 19.547], [1.342, 4.443, 18.538], [2.946, 5.709, 18.182], [1.216, 2.328, 16.526], [10.137, 3.903, 19.485], [8.666, 2.294, 22.172], [9.948, 0.56, 19.616], [2.302, 0.546, 21.897], [10.077, 4.042, 21.694], [8.786, 5.783, 16.843], [2.304, 7.547, 21.899], [4.828, 4.048, 21.709], [3.654, 9.273, 20.014], [10.033, 9.299, 23.646], [7.549, 0.543, 21.894], [8.881, 9.241, 20.093], [7.419, 2.357, 18.231], [0.281, 5.886, 13.307], [7.046, 7.309, 18.744], [6.113, 9.502, 19.383], [10.078, 3.395, 15.831], [6.737, 9.239, 16.611], [4.144, 1.714, 14.88], [8.496, 0.491, 18.17], [3.774, 3.814, 17.977], [4.178, 9.109, 15.531], [7.652, 9.092, 18.106], [7.079, 5.397, 17.4], [0.529, 5.127, 15.248], [9.118, 4.659, 13.22], [0.216, 7.691, 14.456], [9.069, 2.289, 14.25], [0.968, 9.568, 14.493], [7.07, 4.307, 19.096], [5.481, 5.806, 11.545], [5.824, 1.125, 17.554], [2.154, 8.844, 13.093], [0.192, 6.917, 16.38], [8.189, 0.474, 13.203], [0.807, 2.038, 19.438], [4.4, 7.267, 15.671]]}, "run_times": ["melt and quench of 2 cells with the learned potential PET-MAD, 64 runs (168 atoms): 2,389 to 7,216 s each on 4 vCPUs (AMD EPYC, Intel Xeon).", "r²SCAN relaxation, 128 runs (168 atoms): 129 to 948 s each on 16 vCPUs (AMD EPYC, Intel Xeon).", "HSE06 single point, 4 runs (168 atoms): 418 to 875 s each on 16 vCPUs (AMD EPYC, Intel Xeon)."]}